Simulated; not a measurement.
{"formula": "LaYO3", "space_group": "Pnma", "property": "effective masses", "method": {"name": "r²SCAN without spin–orbit coupling or phonons, as the bare bands' conductivity masses, averaged over each edge's carriers at 300 K", "program": "The DFT code and BoltzTraP2 26.3.1"}, "notes": ["A carrier's mass is the harmonic mean over directions.", "The distance to the next band is the least at one k-point, among the states within 0.1 eV of the edge.", "Coordinates of k are in the reciprocal axes of the conventional cell.", "The remaining notes are on the crystal's structure and ground state.", "The gap in r²SCAN is typically 20 to 30% too narrow, by our tests."], "caution": "Some of these results are doubtful; see the notes after them.", "values": {"electron_mass_mₑ": 3.1, "electron_masses_by_direction_mₑ": {"along a": 2.3, "along b": 2.3, "along c": 9.5}, "electron_density_of_states_mass_mₑ": 3.8, "effective_density_of_conduction_states_at_300_K_per_cm3": 1.9e+20, "conduction_bottom_at": "Γ", "distance_to_the_next_conduction_band_eV": 0.08, "hole_mass_mₑ": 3.1, "hole_masses_by_direction_mₑ": {"along c": 2.6, "along a": 3.3, "along b": 3.5}, "hole_density_of_states_mass_mₑ": 8.6, "effective_density_of_valence_states_at_300_K_per_cm3": 6.3e+20, "valence_top_at": "near k = (0.12, 0.03, 0.3)", "distance_to_the_next_valence_band_eV": 0.0}, "structure": {"cell": {"a": 6.089, "b": 8.526, "c": 5.885}, "sites": [["La", "4c", 0.0489, 0.25, 0.4844], ["Y", "4a", 0, 0, 0], ["O", "4c", 0.4405, 0.25, 0.6296], ["O", "8d", 0.1938, 0.569, 0.692]], "relaxed_in": "r²SCAN", "starting_structure": "a calculated one from the Materials Project"}, "ground_state": {"method": "r²SCAN", "program": "dft", "energy_above_hull_meV_per_atom": 16, "magnetic_order": "none"}, "notes_on_the_results": {"notes": ["HSE06 puts the conduction bottom near k = (0, 0, 0.24), so the electrons' masses may differ from these."], "on_the_method": {"known_error": "We have no test on bands as narrow as its electrons' and holes', whose masses depend strongly on the functional, and whose real carriers often hop as small polarons."}}, "run_times": {"this_property": ["r²SCAN single point with band energies, 6 runs (20 atoms, 36 k-points): from 5 s (bands at 45 k-points) to 45 s (bands at 252 k-points) on 16 vCPUs, summing to 2.2 min.", "r²SCAN single point with band energies (20 atoms, 36 k-points, bands at 2 k-points): 12 s on 4 vCPUs (AMD EPYC).", "BoltzTraP2, band interpolation and Boltzmann transport (20 atoms, 14 bands, 576 irreducible k-points): 21 s on 4 vCPUs (AMD EPYC).", "Together these used 38 vCPU-minutes."]}}